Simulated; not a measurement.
{"film": "amorphous In–W–Zn oxide (In:W:Zn = 3:1:2)", "defect": "one H in an oxygen vacancy", "method": "Plane-wave PAW DFT in our DFT code, at the one k-point (¼, ¼, ¼) and at the film's own fixed lattice. r²SCAN found the structures, with the middle of a smooth cutoff at 330 eV in the searches and then at 540 eV. HSE06, DD-PBE0 and HISS are single points at those structures, at 510 eV. DD-PBE0 has 1/ε∞ = 0.254 of exact exchange, by the film's calculated ε∞, and HISS is a double range-separated hybrid. An even number of electrons was relaxed without spin, and then tested for a lower magnetic state in r²SCAN, but in the hybrids' single points only at saddles with a narrow gap, and where W has about a fifth or more of r²SCAN's highest filled level. \"HSE06, relaxed\" is no single point, but has each structure converged again in HSE06. At each charge DFT relaxed starting structures about the site, and for a full shell that stayed there a learned potential proposed more. The lowest form at the site was taken, which needn't be the lowest in the cell. Where hops were searched, it then settled, step by step, into any lower minimum that it reaches with its electrons kept, either over less than 0.2 eV or, if that minimum is no hop away, by a way no higher than its lowest hop. Values are for the settled form unless they say otherwise. No search was made for single electrons on one or two W ions, which r²SCAN may not hold. Only forms with the H on metal were searched, and a hydroxyl beside trapped electrons may lie lower, as one did by 1.1 eV in r²SCAN in a cell of amorphous SnO₂. Further electrons count as the defect's if a metal within 4.2 Å of the H has a good share of them, so their trap may be a new bond beside it. Some starts at −1 moved metals, an O or the H by 1 to 3 Å to make room for one, and how fast such a form arises is unknown. The learned potential followed up only the first round of those starts, and only where that gave a new or lower form. A formation energy has the Fermi level at the conduction edge, counts O from ½O₂ and H from ½H₂ at rest, and has Kumagai and Oba's correction for a charge's images. A level (q/q′) is the Fermi level at which those charges tie. Levels are counted from the same method's conduction edge in the perfect cell, with its atoms at rest, so a negative one is in the gap and a positive one in the band. A hop moves an O or H by over 1.5 Å to another site, or changes what an H is bonded to. It keeps any trapped electrons at every minimum and saddle on its way, and in r²SCAN has a barrier back of at least 0.15 eV. Its barrier is r²SCAN's highest saddle over the start, with no zero-point energy or correction for images. Where it has several, those within 0.1 eV of that one were tested too, and some lower ones, as where its prefactor is large. Its rate adds the waiting time over any of them that lengthens the wait by a quarter or more in some method. An untested one may still be the slowest. A rate is along that one way, and counts no time in any minimum but the start. A hop's end may fall further. A single hop may be undone, so these aren't the activation energies of diffusion. Rates are from harmonic transition-state theory with quantum modes and no thermal expansion, times Skodje and Truhlar's tunnelling factor for a parabolic barrier. A prefactor is one saddle's rate divided by exp(−barrier/kT), so it includes the zero-point energy, which the barrier leaves out. Every method's rate has r²SCAN's prefactor, in which any other mode within 15 cm⁻¹ of zero counts as 15. A site that has no such form, as one that traps nothing, has no value. A hop is a site's lowest of its sort in r²SCAN, even where the defect would sooner ionise. A site has no value where none of that sort was converged, and may have none where its search suggests a lower one, so those that have one needn't be typical. Nor has it one in a method in which the hop is shallow, with a filled level at its start or a counted saddle over the conduction edge or within 0.3 eV of it. Two sites of a cell that give the same values, as where they lead to one form, count once. Each quantity is over the sites that have it in all the methods shown, and a method that lacks over a fifth of its sites isn't shown. Sites are grouped by the metals about the vacant site, the hydroxyl's O or the hydride, and for a level about the O that was taken out.", "film's_making": "The film is modelled by 6 cubic and periodic cells of 155 atoms, with no surface and no hydrogen of their own. They're fully oxidised (In at +3, W at +6, Zn at +2), so no cation dopes them, and they have no carriers. A learned potential cooled each from a melt, at 30 K/ps from 1,900 to 700 K, at no pressure. Its cations began mixed at random, and cells so small can't show whether they would separate. r²SCAN relaxed the cells to zero pressure, though a cube keeps a shear stress, mostly of 1 to 2 GPa, and aged them: it put a vacancy (neutral, and +2) or a proton at each O, or a hydride beside each metal atom, relaxed, undid that and relaxed again, and kept forms that were over 0.04 eV lower with no O–O or metal–metal bond. A wider search can still find lower ones. A sputtered or ALD film isn't made so, and its structure may differ.", "known_errors": {"levels": "A random sample of defects was repeated, across some tens of amorphous oxides of In or Sn with various other cations. At the same structures, 34 r²SCAN levels differed in VASP by 0.03 eV, and 70 formation energies by 0.05 (root mean squares; 2 and 4% of the gap). From each method's conduction edge, 136 levels lay on average 0.53 eV higher in r²SCAN than in the RPA with G₀W₀'s edge, and 0.38 higher in HSE06 (20 and 14% of G₀W₀'s gap). DD-PBE0's and HISS's differed from the RPA's by 2 and 4% of it (root mean squares), though their gaps are 19 and 23% wider. None of those was a one-electron level, or that of a hydroxyl's own search. The following tests are of the same methods in amorphous In–Ga–Zn oxides, and not in this film. At 34 sites r²SCAN's search was repeated with twice the effort and another seed. Of their 60 forms, 49 kept their energy within 0.05 eV. Seven came out lower, by up to 0.4 eV (about 30% of r²SCAN's gap), and four higher, by up to 0.75. Forms in five compositions were relaxed again in cells eight times as large, in r²SCAN at the lower cutoff and with no new search. Some bare vacancies then gave their electrons to the band, and fell by 0.4 to 1.5 eV (30% of r²SCAN's gap or more), so the small cell can hold forms that a film wouldn't. They were all three neutral ones whose filled level lay within 0.3 eV of the conduction edge, three of 13 from there to 0.7, and seven of nine at +1 within 0.6, but none of 13 deeper forms. With electrons kept at the defect, 39 levels moved by 0.05 eV (root mean square; 4% of that gap), and 81 formation energies by 0.06, but 20 others, in which more than five atoms move over 0.5 Å, by 0.18 (15%). Those tests were made before starts that rearrange the film were added at −1. With about twice the starts, that form's energy then stayed within 0.05 eV at 11 of 16 sites, fell at two, by up to 0.7 eV (about half of r²SCAN's gap), and rose at three, by up to 0.5. In cells eight times as large, 20 forms with two electrons trapped beside one H were relaxed again too. Five of the nine whose filled level lay over r²SCAN's conduction edge or within 0.3 eV of it gave them to the band, but none of 11 deeper ones. With their electrons kept, their levels moved by 0.05 eV (root mean square; 3% of r²SCAN's gap).", "hops": "A random sample of defects was repeated, across some tens of amorphous oxides of In or Sn with various other cations. At the same structures, 55 r²SCAN barriers differed in VASP by 0.04 eV (root mean square; 5% of their mean). Against the RPA at the same structures, 227 barriers differed by 14% of their mean in r²SCAN, 8% in HSE06, 7% in DD-PBE0 and 18% in HISS (root mean squares). On average r²SCAN's were 7% lower, and HISS's 7% higher. The following tests are of the same methods in amorphous In–Ga–Zn oxides, and not in this film. At 34 sites r²SCAN's search was repeated with twice the effort and another seed. Of their 50 lowest barriers, 37 stayed within 0.05 eV. The rest moved by a median of 24%, and three several-fold, mostly as the defect began in another form. At the full cutoff and with opposite finite differences, 12 hops' r²SCAN prefactors moved by 0.08 of a decade (root mean square; 20%), but the harmonic approximation itself wasn't tested. Converged again in cells eight times as large, in r²SCAN at the lower cutoff, 61 barriers moved by 0.10 eV (root mean square; 12% of their mean), and most where the defect rearranges the film widely. Nine more had saddles whose filled level lay over r²SCAN's conduction edge or within 0.3 eV of it, and at least four of those ionised. Even with their electrons kept at the defect, the nine fell by 25% on average (17% in HSE06 at those structures), and two by over 75%."}, "lab_check": {"levels": "Nothing that this method gives for defects in this film has been checked against measurements. Against six measured amorphous oxides with Sn or Mg, HSE06's gaps were on average 31% too narrow, and HISS's and DD-PBE0's 12 and 15% off (root mean squares). What follows is of the same method in oxides of In, Ga and Zn alone. We found no measured thermodynamic level or formation energy of this defect in an amorphous film, so those and their trends with composition are unchecked. In crystalline ZnO, r²SCAN makes H on an O site a shallow donor, as is observed. Five of hydrogen's harmonic wavenumbers in crystalline ZnO and In₂O₃ were 5.3% from measured ones in r²SCAN (root mean square, with the stretches' anharmonicity taken out), which just misses our bar of 5%. This defect's two were 8% low and 5% high. HSE06's gap of amorphous InGaZnO₄ is 21% under measured ones, and DD-PBE0's and HISS's are 8 to 9% over.", "hops": "Nothing that this method gives for defects in this film has been checked against measurements. Against six measured amorphous oxides with Sn or Mg, HSE06's gaps were on average 31% too narrow, and HISS's and DD-PBE0's 12 and 15% off (root mean squares). What follows is of the same method in oxides of In, Ga and Zn alone. We found no measured barrier or rate that is known to be this defect's, so these values are unchecked. Models of films' anneals and transistors' drift that were built on like calculations have missed their tests against measurements."}, "density_g/cm³": 6.67, "sites": "12 in 6 cells, each chosen at random, apart from its cell's others", "mean_gap_eV": {"r²SCAN": 1.84, "HSE06": 2.92, "DD-PBE0": 3.68, "HISS": 3.8, "HSE06, relaxed": 2.99}, "sites_that_trap_no_further_electrons_in_r²SCAN,_which_alone_searched_them": 0, "other_sites_by_their_stable_charge_at_the_conduction_edge,_before_any_hop": {"r²SCAN": {"+1": 11, "−1": 1}, "HSE06": {"+1": 7, "−1": 5}, "DD-PBE0": {"−1": 12}, "HISS": {"−1": 10, "+1": 2}, "HSE06, relaxed": {"+1": 7, "−1": 5}}, "the level (+1/−1) from the conduction edge, in eV": {"sites": 12, "mean": {"r²SCAN": 0.24, "HSE06": 0.04, "DD-PBE0": -0.3, "HISS": -0.24, "HSE06, relaxed": 0.01}, "standard_deviation": {"r²SCAN": 0.18, "HSE06": 0.18, "DD-PBE0": 0.19, "HISS": 0.19, "HSE06, relaxed": 0.18}, "least": {"r²SCAN": -0.08, "HSE06": -0.28, "DD-PBE0": -0.62, "HISS": -0.53, "HSE06, relaxed": -0.29}, "most": {"r²SCAN": 0.52, "HSE06": 0.3, "DD-PBE0": -0.04, "HISS": 0.02, "HSE06, relaxed": 0.27}, "note": "At 1 of the film's sites the form at charge −1 lies over 1 eV above another trap that its search found, and such sites raise the mean."}, "the level (+1/−1) from the conduction edge once each charge has made the most downhill of its lowest few hops, if any, in eV": {"sites": 12, "mean": {"r²SCAN": 0.4, "HSE06": 0.22, "DD-PBE0": -0.12, "HISS": -0.08, "HSE06, relaxed": 0.19}, "standard_deviation": {"r²SCAN": 0.16, "HSE06": 0.19, "DD-PBE0": 0.19, "HISS": 0.23, "HSE06, relaxed": 0.18}, "least": {"r²SCAN": 0.01, "HSE06": -0.15, "DD-PBE0": -0.49, "HISS": -0.56, "HSE06, relaxed": -0.19}, "most": {"r²SCAN": 0.57, "HSE06": 0.42, "DD-PBE0": 0.08, "HISS": 0.21, "HSE06, relaxed": 0.39}, "note": "At 1 of the film's sites the form at charge −1 lies over 1 eV above another trap that its search found, and such sites raise the mean."}, "the formation energy at charge +1, in eV": {"sites": 12, "mean": {"r²SCAN": 3.34, "HSE06": 3.37, "DD-PBE0": 3.72, "HISS": 3.97, "HSE06, relaxed": 3.39}, "standard_deviation": {"r²SCAN": 0.31, "HSE06": 0.27, "DD-PBE0": 0.27, "HISS": 0.26, "HSE06, relaxed": 0.25}, "least": {"r²SCAN": 2.79, "HSE06": 2.91, "DD-PBE0": 3.26, "HISS": 3.58, "HSE06, relaxed": 3.0}, "most": {"r²SCAN": 3.89, "HSE06": 3.83, "DD-PBE0": 4.17, "HISS": 4.32, "HSE06, relaxed": 3.83}}, "the formation energy at charge −1, in eV": {"sites": 12, "mean": {"r²SCAN": 3.82, "HSE06": 3.44, "DD-PBE0": 3.11, "HISS": 3.48, "HSE06, relaxed": 3.41}, "standard_deviation": {"r²SCAN": 0.33, "HSE06": 0.31, "DD-PBE0": 0.31, "HISS": 0.31, "HSE06, relaxed": 0.32}, "least": {"r²SCAN": 3.2, "HSE06": 2.85, "DD-PBE0": 2.52, "HISS": 3.0, "HSE06, relaxed": 2.81}, "most": {"r²SCAN": 4.4, "HSE06": 3.97, "DD-PBE0": 3.65, "HISS": 4.02, "HSE06, relaxed": 3.95}, "note": "At 1 of the film's sites the form at charge −1 lies over 1 eV above another trap that its search found, and such sites raise the mean."}, "the trapped electrons' Kohn–Sham level, where it's the highest filled one, at charge −1, from the conduction edge, in eV": {"sites": 12, "mean": {"r²SCAN": -1.0, "HSE06": -1.63, "DD-PBE0": -2.34, "HISS": -2.14, "HSE06, relaxed": -1.67}, "standard_deviation": {"r²SCAN": 0.32, "HSE06": 0.37, "DD-PBE0": 0.37, "HISS": 0.42, "HSE06, relaxed": 0.35}, "least": {"r²SCAN": -1.59, "HSE06": -2.33, "DD-PBE0": -3.06, "HISS": -2.92, "HSE06, relaxed": -2.41}, "most": {"r²SCAN": -0.51, "HSE06": -1.07, "DD-PBE0": -1.78, "HISS": -1.52, "HSE06, relaxed": -1.12}, "note": "It leaves out any site whose level is buried in the valence band in one of these methods, and so may be too shallow."}, "the energy of filling the same site's vacancy from H₂, from charge 0 to +1, for each H and with electrons at the conduction edge, in eV": {"sites": 8, "mean": {"r²SCAN": -0.04, "HSE06": 0.26, "DD-PBE0": 0.59, "HISS": 0.5, "HSE06, relaxed": 0.28}, "standard_deviation": {"r²SCAN": 0.29, "HSE06": 0.3, "DD-PBE0": 0.3, "HISS": 0.3, "HSE06, relaxed": 0.3}, "least": {"r²SCAN": -0.48, "HSE06": -0.16, "DD-PBE0": 0.17, "HISS": 0.13, "HSE06, relaxed": -0.13}, "most": {"r²SCAN": 0.43, "HSE06": 0.76, "DD-PBE0": 1.09, "HISS": 1.02, "HSE06, relaxed": 0.76}}, "the energy of filling the same site's vacancy from H₂, from charge +2 to +1, for each H and with electrons at the conduction edge, in eV": {"sites": 7, "mean": {"r²SCAN": -0.57, "HSE06": -0.79, "DD-PBE0": -1.14, "HISS": -1.23, "HSE06, relaxed": -0.82}, "standard_deviation": {"r²SCAN": 0.54, "HSE06": 0.56, "DD-PBE0": 0.56, "HISS": 0.63, "HSE06, relaxed": 0.54}, "least": {"r²SCAN": -1.37, "HSE06": -1.7, "DD-PBE0": -2.06, "HISS": -2.28, "HSE06, relaxed": -1.69}, "most": {"r²SCAN": -0.13, "HSE06": -0.32, "DD-PBE0": -0.67, "HISS": -0.58, "HSE06, relaxed": -0.34}}, "the barrier of the lowest hop found at charge +1 (from H on metal to a hydroxyl), in eV": {"sites": 12, "mean": {"r²SCAN": 1.02, "HSE06": 1.08, "DD-PBE0": 1.09, "HISS": 1.28, "HSE06, relaxed": 1.08}, "standard_deviation": {"r²SCAN": 0.19, "HSE06": 0.22, "DD-PBE0": 0.22, "HISS": 0.28, "HSE06, relaxed": 0.21}, "least": {"r²SCAN": 0.73, "HSE06": 0.67, "DD-PBE0": 0.68, "HISS": 0.67, "HSE06, relaxed": 0.72}, "most": {"r²SCAN": 1.31, "HSE06": 1.41, "DD-PBE0": 1.42, "HISS": 1.69, "HSE06, relaxed": 1.41}}, "log10 of the rate per second of the lowest hop found at charge +1 (from H on metal to a hydroxyl), at 100 °C": {"sites": 11, "mean": {"r²SCAN": 0.5, "HSE06": -0.2, "DD-PBE0": -0.4, "HISS": -2.9, "HSE06, relaxed": -0.3}, "standard_deviation": {"r²SCAN": 2.1, "HSE06": 2.3, "DD-PBE0": 2.3, "HISS": 3.1, "HSE06, relaxed": 2.2}}, "log10 of the rate per second of the lowest hop found at charge +1 (from H on metal to a hydroxyl), at 250 °C": {"sites": 11, "mean": {"r²SCAN": 4.0, "HSE06": 3.5, "DD-PBE0": 3.4, "HISS": 1.6, "HSE06, relaxed": 3.5}, "standard_deviation": {"r²SCAN": 1.4, "HSE06": 1.5, "DD-PBE0": 1.5, "HISS": 2.0, "HSE06, relaxed": 1.5}}, "log10 of the rate per second of the lowest hop found at charge +1 (from H on metal to a hydroxyl), at 400 °C": {"sites": 11, "mean": {"r²SCAN": 6.1, "HSE06": 5.7, "DD-PBE0": 5.6, "HISS": 4.2, "HSE06, relaxed": 5.6}, "standard_deviation": {"r²SCAN": 1.1, "HSE06": 1.1, "DD-PBE0": 1.1, "HISS": 1.5, "HSE06, relaxed": 1.1}}, "the barrier of the lowest hop found at charge +1 (H moves among the metals), in eV": {"sites": 11, "mean": {"r²SCAN": 1.24, "HSE06": 1.24, "DD-PBE0": 1.24, "HISS": 1.27, "HSE06, relaxed": 1.23}, "standard_deviation": {"r²SCAN": 0.37, "HSE06": 0.39, "DD-PBE0": 0.39, "HISS": 0.45, "HSE06, relaxed": 0.39}, "least": {"r²SCAN": 0.78, "HSE06": 0.72, "DD-PBE0": 0.72, "HISS": 0.6, "HSE06, relaxed": 0.7}, "most": {"r²SCAN": 2.06, "HSE06": 2.11, "DD-PBE0": 2.11, "HISS": 2.27, "HSE06, relaxed": 2.08}}, "log10 of the rate per second of the lowest hop found at charge +1 (H moves among the metals), at 100 °C": {"sites": 11, "mean": {"r²SCAN": -4.2, "HSE06": -4.2, "DD-PBE0": -4.3, "HISS": -4.6, "HSE06, relaxed": -4.2}, "standard_deviation": {"r²SCAN": 5.3, "HSE06": 5.5, "DD-PBE0": 5.5, "HISS": 6.2, "HSE06, relaxed": 5.5}}, "log10 of the rate per second of the lowest hop found at charge +1 (H moves among the metals), at 250 °C": {"sites": 11, "mean": {"r²SCAN": 0.6, "HSE06": 0.6, "DD-PBE0": 0.6, "HISS": 0.3, "HSE06, relaxed": 0.6}, "standard_deviation": {"r²SCAN": 3.8, "HSE06": 4.0, "DD-PBE0": 4.0, "HISS": 4.5, "HSE06, relaxed": 4.1}}, "log10 of the rate per second of the lowest hop found at charge +1 (H moves among the metals), at 400 °C": {"sites": 11, "mean": {"r²SCAN": 3.2, "HSE06": 3.2, "DD-PBE0": 3.2, "HISS": 3.0, "HSE06, relaxed": 3.3}, "standard_deviation": {"r²SCAN": 3.1, "HSE06": 3.2, "DD-PBE0": 3.2, "HISS": 3.6, "HSE06, relaxed": 3.2}}}